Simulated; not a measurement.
{"formula": "CoRh", "space_group": "P4/mmm", "property": "relaxed structure and formation energy", "method": {"name": "r²SCAN", "program": "dft", "known_error": "On magnetic metals in our tests, it missed measured formation enthalpies by 0.08 eV per atom and volumes by 2% on average. Its competing phases and elements may have used any of our builds. Put on one zero, their energies agreed within 0.13 meV per atom in nine of ten, but about one magnetic run in fifty ended in another state."}, "notes": ["A learned potential took the relaxation's first steps, and DFT finished it. No distortion of lower symmetry was looked for, except any that an order of spins or orbitals brings, so the crystal may be unstable against one.", "The hull is built from a list of measured and predicted phases of these elements, in the same method. Most of those were relaxed by a learned potential and then loosely by DFT, which in a few left the potential's cell as it was.", "In our tests the cohesive energies of 22 transition metals missed by 0.4 eV per atom on average, and a compound carries its elements' errors in proportion.", "The states at the Fermi level are averaged over about 0.1 eV.", "The formation energy is relative to ferromagnetic fcc Co (lower in r²SCAN than its usual form) and fcc Rh.", "r²SCAN puts the magnetic metals Cr, Fe and Co too low in energy beside many of their compounds, so one that has been made can seem unstable, most of all where that element is among its competing phases. In our tests, the formation energies of CoSb, Co₂P, Zr₂Co, HfCo₂, FeGe, FeSi and Cr₃Si lay about 0.1 to 0.2 eV per atom above measured ones, but those of Pt's alloys with Cr or Fe (CrPt₃, FePt, FePt₃ and Fe₃Pt) lay about as far below.", "The calculation leaves out spin–orbit coupling, which is strong on Rh, and can change or remove the moments, and with them the order and any gap.", "r²SCAN can give a metal moments that are too large, or that the real one lacks, and can choose the wrong order."], "values": {"formation_energy_eV_per_atom": 0.021, "energy_above_hull_meV_per_atom": 48, "cohesive_energy_eV_per_atom": 5.06, "band_gap_eV": 0.0, "states_at_fermi_level_per_eV_per_atom": 0.8, "unenhanced_sommerfeld_coefficient_mJ_per_K2_per_mol_of_atoms": 1.88, "density_g_per_cm3": 10.55, "volume_Å3_per_atom": 12.74, "magnetic_order": "ferromagnetic", "kind_of_order_is_decided_in_this_method": true, "net_moment_μB_per_formula_unit": 3.03, "dimensions_of_bonding": 3, "is_polar": false, "nearest_neighbours_Å": {"Co–Rh": 2.6}, "neighbours": {"Co": "8 Rh at 2.60 Å and 4 Co at 2.67 Å [cuboctahedron]", "Rh": "8 Co at 2.60 Å and 4 Rh at 2.67 Å [cuboctahedron]"}, "lowest_mixture_of_other_formulas": [{"formula": "Co7Rh6", "space_group": "R-3m", "share_of_atoms": 0.929, "formation_energy_eV_per_atom": -0.029, "structure_is_from": "our own calculations"}, {"formula": "Rh", "share_of_atoms": 0.071}], "energy_above_that_mixture_meV_per_atom": 48}, "structure": {"cell": {"a": 2.675, "c": 3.561}, "sites": [["Co", "1a", 0, 0, 0], ["Rh", "1d", 0.5, 0.5, 0.5]], "relaxed_in": "r²SCAN", "before_relaxation": {"source": "a calculated one from the Alexandria database", "space_group": "P4/mmm", "cell": {"a": 2.656, "c": 3.624}, "sites": [["Co", "1a", 0, 0, 0], ["Rh", "1d", 0.5, 0.5, 0.5]]}}, "notes_on_the_results": {"notes": ["Another structure of this formula, one built by analogy with a form of FeRh, in space group Pm-3m, lies 27 meV per atom below the crystal. That structure has a formation energy of −0.006 eV per atom and 12.9 Å³ per atom, and is listed with 2 atoms in its primitive cell. On its own mesh of k-points, that structure's gap is zero in r²SCAN."]}, "run_times": {"relaxation_and_ground_state": ["The learned potential PET-OMat, first guess at the structure, which DFT may not use (2 atoms): 10 s on 4 vCPUs (AMD EPYC).", "r²SCAN single point, 13 runs: from 4 s (2 atoms, 1,936 k-points, light settings) to 22 s (8 atoms, 512 k-points, spin-polarised, light settings) on 4 vCPUs (Intel Xeon), summing to 2.5 min.", "r²SCAN relaxation, 4 runs (spin-polarised): from 15 s (4 atoms, 686 k-points, 2 steps) to 24 s (2 atoms, 3,528 k-points, 7 steps) on 4 vCPUs (Intel Xeon), summing to 78 s.", "r²SCAN relaxation, 2 runs (spin-polarised, 6 steps): 14 s (2 atoms, 8,112 k-points) and 18 s (4 atoms, 4,332 k-points) on 16 vCPUs (Intel Xeon).", "r²SCAN single point with band energies (2 atoms, 8,112 k-points, bands at 648 k-points, spin-polarised): 23 s on 4 vCPUs (Intel Xeon).", "Together these used 26 vCPU-minutes."]}}